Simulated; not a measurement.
{"formula": "LiRh2Ge", "space_group": "Fm-3m", "property": "Bader charges", "method": {"name": "r²SCAN, with Bader's analysis of the density", "program": "our DFT code", "known_error": "In our tests on over 100 crystals, our DFT code's and VASP's mean charges of an element differed by 0.01 e in the median, and by about 0.3 e at most, in perchlorates, where our DFT code's match a calculation with all the electrons."}, "notes": ["A Bader charge is not an oxidation state: in a salt it's usually smaller, and in an alloy it also counts how the atoms share the space.", "Our own script averages the atoms' charges, and gives any maximum of the density on a bond between two like atoms of a non-metal or metalloid to those atoms.", "Electrons between the atoms, as in an electride, count as an atom's unless the density has a maximum there."], "structure": {"cell": {"a": 5.86}, "sites": [["Li", "4a", 0, 0, 0], ["Rh", "8c", 0.25, 0.25, 0.25], ["Ge", "4b", 0.5, 0.5, 0.5]], "relaxed_in": "r²SCAN", "starting_structure": "a calculated one from the Materials Project"}, "values": {"mean_charges_e": {"Li": 0.84, "Rh": -0.6, "Ge": 0.36}, "mean_basin_volumes_Å3": {"Li": 2.7, "Rh": 17.4, "Ge": 12.7}}, "ground_state": {"method": "r²SCAN", "program": "our DFT code", "energy_above_hull_meV_per_atom": 0, "magnetic_order": "none"}, "run_times": {"this_property": ["Our DFT code, r²SCAN single point with Bader charges (4 atoms, 16×16×16 k-mesh): 9 s on 4 vCPUs (AMD EPYC)."]}}